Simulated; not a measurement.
{"formula": "K3Dy2HoSe6", "space_group": "C2/m", "property": "refractive index and optical absorption", "method": {"name": "r²SCAN+rVV10 by independent particles, moved to HSE06's gap, without excitons, local fields, phonons or spin–orbit coupling", "program": "our DFT code", "known_error": "We have no test with 4f electrons held in the core, and in our tests on 54 other crystals with direct gaps over 1.2 eV, it missed the refractive index measured below the gap by 3% on average."}, "notes": ["The 4f electrons of Dy and Ho are held in the core, so every transition from or to them is missing, and the real crystal can absorb light below these onsets.", "The onsets share the error of HSE06's gap. In our tests on six semiconductors with 4f electrons in the core, HSE06's gap was narrower than the measured one, mostly an edge of absorption, by 0.35 eV on average and by up to 0.6.", "Coordinates of k are in the reciprocal axes of the conventional cell.", "The remaining notes are on the crystal's structure and ground state.", "Dy and Ho are calculated as trivalent, with their 4f electrons held in the core, so those moments and levels are left out. Their PAW files are pslibrary's, regenerated with an added f projector that was set by agreement with VASP.", "The gap in r²SCAN+rVV10 is usually too narrow, but the 4f levels that are left out, above all Pr's and Tb's, can really lie inside a wide gap, and make the real one narrower still."], "values": {"refractive_index_at_long_wavelengths": 2.28, "electronic_permittivity": 5.19, "refractive_index_at_589_nm": 2.42, "refractive_index_at_589_nm_by_polarisation": {"perpendicular to the ab plane": 2.3, "along a": 2.47, "along b": 2.47}, "birefringence_at_long_wavelengths": 0.124, "birefringence_at_589_nm": 0.17, "abbe_number": 12, "onset_of_direct_absorption_at_1_per_μm_eV": 3.55, "onset_above_band_gap_eV": 0.84, "onset_of_direct_absorption_at_10_per_μm_eV": 3.64, "direct_absorption_at_589_nm_per_μm": 0, "efficiency_of_an_ideal_solar_cell_0.5_μm_thick_by_direct_absorption_percent": 0.8}, "structure": {"cell": {"a": 7.205, "b": 12.477, "c": 7.924, "beta": 107.65}, "sites": [["K", "2a", 0, 0, 0], ["K", "4g", 0, 0.3331, 0], ["Dy", "4h", 0, 0.1666, 0.5], ["Ho", "2d", 0, 0.5, 0.5], ["Se", "4i", 0.2369, 0, 0.7073], ["Se", "8j", 0.2352, 0.3339, 0.7072]], "relaxed_in": "r²SCAN+rVV10", "starting_structure": "a calculated one from the Alexandria database"}, "ground_state": {"method": "r²SCAN+rVV10", "program": "our DFT code", "energy_above_hull_meV_per_atom": 0, "magnetic_order_without_4f_moments": "none"}, "notes_on_the_results": {"notes": ["Every transition is moved up by 0.51 eV, which makes the least direct gap 3.26 eV, as in HSE06. The band gap in HSE06 is 2.71 eV, and without phonons nothing is absorbed between the two.", "The transition across r²SCAN+rVV10's least direct gap, at a point near k = (0, 0.85, 0), is forbidden or nearly so: its Kane energy 2|p|²/m is under 0.01 eV. The first transition at that point whose mean Kane energy is 1 eV or more lies 0.48 eV higher.", "The polarisations' onsets lie close together: their spread, from where one reaches 1 per μm to where all do, is 0.08 eV.", "Up to 10 eV, the mean ε₂, smoothed by 0.1 eV, has peaks of 9.5 at 4.1 eV, 8.2 at 6.6 eV and 8.2 at 7.7 eV.", "Sunlight (AM1.5G) offers 3.9 mA/cm² above the band gap of 2.71 eV, of which a film 500 nm thick on a mirror, with no reflection at its front, absorbs 0.4 by direct transitions. With only the radiative loss of a perfect absorber with that gap, a film's efficiency would be 0.8%. With so indirect a gap a real film also absorbs with a phonon's help, as silicon does, and could be far more efficient."]}, "run_times": {"this_property": ["Our DFT code, HSE06 single point with band energies (12 atoms, 30 k-points, bands at 6 k-points): 4.7 min on 16 vCPUs (Intel Xeon).", "Our DFT code, r²SCAN+rVV10 single point with independent-particle optics (12 atoms, 60 k-points, 30-point k-mesh for the optics, 154 bands, k·p interpolation between the k-points): 3.4 min on 4 vCPUs (Intel Xeon).", "Our DFT code, r²SCAN+rVV10 single point with independent-particle optics (12 atoms, 60 k-points, 1 k-point for the optics, 41 empty bands): 62 s on 4 vCPUs (Intel Xeon).", "Together these used 93 vCPU-minutes."]}}